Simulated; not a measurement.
{"formula": "YAl3N4", "space_group": "Cm", "property": "a dopant's or impurity's charge states, levels and formation energy", "of": {"defect": "Si on Y's site"}, "series": ["Guests on Y's site in YAl3N4 (Cm)", "Si on Y's site in different crystals"], "results": {"r²SCAN": {"method": {"name": "r²SCAN supercell at one k-point, searched from several starting structures in PBEsol, corrected for its size, and set against HSE06's band edges, with the energies of the states that are stable or nearly so from a larger supercell of 144 atoms", "program": "VASP 6.6.1 for the supercells and the alignment of the band edges, and our DFT code for the host's permittivities, gap in HSE06 and competing phases, with our own scripts for the search, the relaxations and the size correction", "known_error": "As it's run here, 16 levels of single donors were 0.12 eV from measured ones on average, or 39% of their mean depth. It gave no value for 4 more, which may be the harder ones. The tests of the method as it's run here weren't blind: the calculation, and our rules for which values count, were refined after results on those cases had been seen, though nothing was fitted to them. With earlier builds and no larger supercell, a blind test missed our pass mark on 20 donors, whose depths were 0.15 eV from measured ones on average (75% of the mean depth). Formation energies were checked only for 8 interstitial 3d metals in Si, and were 0.43 eV (16%) from measured ones on average, and mostly too low.", "formation_energies": "They are VASP's, all lowered by 0.02 eV, which is our DFT code's difference from it on single points at a charge of +1, each with its own elements. That is because VASP's PAW files here are lighter."}, "values": {"host_band_gap_in_HSE06_eV": 3.71, "stable_charges": [1, 0], "transition_levels": [{"charges": "+1/0", "rests_on": "a hydrogen-like model with r²SCAN's band mass", "above_valence_band_eV": 3.67, "below_conduction_band_eV": 0.04, "kind": "shallow donor"}], "formation_energy_with_fermi_level_at_valence_band_top_eV": {"+1": -4.93, "0": -1.26}, "formation_energy_with_fermi_level_in_mid_gap_eV": -3.08, "growth_for_these_energies": {"favours_the_defect": "most", "chemical_potentials_from_elements_at_0_K_eV": {"Si": -0.15, "Y": -1.69}, "in_equilibrium_with": ["the phases into which the crystal would decompose, in its place", "solid Y₃Si₅ from our own calculations", "solid Y₃Si₆N₁₁ from the Materials Project", "solid YN from the Materials Project"]}}, "bader_charges": {"method": "Bader's partition of r²SCAN's density in our DFT code, on VASP's structures and spins, in units of e. They are usually much smaller than formal charges.", "by_the_cell's_charge": {"+1": {"guest": 3.13, "atom_that_it_replaces": 1.93, "nearest_neighbours": [{"element": "N", "count": 4, "mean_charge": -2.4, "in_the_perfect_crystal": -2.27}]}}}, "second_code": {"method": "Our DFT code repeated the stable states in r²SCAN as single points on VASP's structures and spins, with its own PAW files and its own energies of the elements. It then searched each for a lower electronic state, with the spin free and the atoms held. The structures, the band edges, any change in a larger supercell and any hydrogen-like estimate are taken from the first calculation, so those aren't checked.", "formation_energy_from_the_elements_in_mid_gap": {"VASP_eV": -1.52, "dft_eV": -1.55, "difference_as_percent": -1.5}, "search_by_charge": {"+1": "It found no state more than 0.05 eV lower."}}}, "HSE06": {"method": {"name": "HSE06 supercell at one k-point, with the atoms relaxed from where r²SCAN left them after a search in PBEsol, and corrected for its size, with r²SCAN's changes of energy in a larger supercell of 144 atoms", "program": "Our DFT code, after the semilocal runs in VASP 6.6.1, with our own scripts for the search, the relaxations and the size correction", "known_error": "As it's run here, 19 levels of single donors were 0.10 eV from measured ones on average, or 32% of their mean depth. It gave no value for 1 more, which may be the harder ones. The tests of the method as it's run here weren't blind: the calculation, and our rules for which values count, were refined after results on those cases had been seen, though nothing was fitted to them. With an earlier build of VASP, no larger supercell and the atoms held, a blind test missed our pass mark on 20 donors, whose depths were 0.13 eV from measured ones on average (59% of the mean depth)."}, "values": {"host_band_gap_eV": 3.73, "stable_charges": [1, 0], "transition_levels": [{"charges": "+1/0", "rests_on": "a hydrogen-like model with r²SCAN's band mass", "above_valence_band_eV": 3.69, "below_conduction_band_eV": 0.04, "kind": "shallow donor"}]}}, "DD-RSH-CAM": {"method": {"name": "DD-RSH-CAM supercell at one k-point, with the atoms relaxed from where r²SCAN left them after a search in PBEsol, and corrected for its size, with r²SCAN's changes of energy in a larger supercell of 144 atoms", "program": "Our DFT code, after the semilocal runs in VASP 6.6.1, with our own scripts for the search, the relaxations and the size correction", "known_error": "As it's run here, 20 levels of single donors were 0.15 eV from measured ones on average, or 50% of their mean depth, and mostly too deep. The tests of the method as it's run here weren't blind: the calculation, and our rules for which values count, were refined after results on those cases had been seen, though nothing was fitted to them. With an earlier build of VASP, no larger supercell and the atoms held, a blind test missed our pass mark on 17 donors, whose depths were 0.19 eV from measured ones on average (79% of the mean depth)."}, "values": {"host_band_gap_eV": 4.26, "stable_charges": [1, 0], "transition_levels": [{"charges": "+1/0", "rests_on": "a hydrogen-like model with r²SCAN's band mass", "above_valence_band_eV": 4.22, "below_conduction_band_eV": 0.04, "kind": "shallow donor"}]}}}, "agreement": "The functionals r²SCAN, HSE06 and DD-RSH-CAM agree that this defect can turn positive (a donor level), and that it is stable at a charge of +1 and 0. A level counts here however deep it is, and needn't dope the crystal. The one level that can be compared is (+1/0): r²SCAN, HSE06 and DD-RSH-CAM make it shallow by the same hydrogen-like model, and differ by under 1% of the gap. These results aren't independent: the hybrids start from r²SCAN's structures and spins, or from each other's, and try no other charge, and r²SCAN takes HSE06's band edges.", "formation_energy_from_the_elements_in_mid_gap": {"about": "The guest comes from its element at 0 K, and any atom that it replaces returns to its own, so no compound limits their chemical potentials. The Fermi level is in the middle of HSE06's gap, and each method has its own lowest charge there. The elements have r²SCAN's structures and magnetic orders in each method, but for weak moments and moves worth under 0.05 eV, and any change that r²SCAN found in a larger supercell is added in each. Unless it's noted otherwise, the r²SCAN and rev-vdW-DF2 values are VASP's, shifted by our DFT code's difference from it on single points in r²SCAN. The HSE06 value comes from the same code and supercells as its levels, with no dispersion forces. The rev-vdW-DF2 value comes from single points in VASP on r²SCAN's structures and spins, at each charge within 0.5 eV of the lowest in r²SCAN. HSE06's and rev-vdW-DF2's formation energies haven't been checked against measurements. HSE06's value rests on elemental Y, and a hybrid is poorly suited to a metal with partly filled d bands.", "r²SCAN": {"program": "VASP, shifted towards our DFT code", "charge": 1, "energy_eV": -1.55}, "HSE06": {"program": "our DFT code", "charge": 1, "energy_eV": -1.51, "by_charge_with_fermi_level_at_valence_band_top_eV": {"+1": -3.37}}, "rev-vdW-DF2": {"program": "VASP, shifted towards our DFT code", "charge": 1, "energy_eV": -1.51}, "agreement": {"on_the_sign": "they agree", "spread_eV": 0.04, "spread_as_percent_of_the_mean_size": 3}}, "explaining_quantities": {"about": "These are for the first supercell, and the charges that came out stable, except those whose energy is only an estimate. Each functional relaxes from the last one's structure, and stops once it's predicted to gain under 8 meV more (16 in r²SCAN, after its first step), so distances may be a few hundredths of an Å off its own minimum, or still the last one's. One k-point can split bonds that should be equal, by as much as 6% for a soft centre in a narrow gap, and so a splitting of that size doesn't show a real distortion. A guest's move off its site may be false too. Orbitals are Kohn–Sham ones at the supercell's one k-point, which misses the band edges, and count from that functional's own valence-band top with no correction for the cell's charge, so they aren't transition levels. The nearest atoms needn't all be bonded.", "host_band_edges_on_r²SCAN's_structure_with_the_mean_potentials_aligned": {"r²SCAN": {"valence_band_top_eV": 0.0, "conduction_band_bottom_eV": 2.99}, "HSE06": {"valence_band_top_eV": -0.67, "conduction_band_bottom_eV": 3.04}}, "host_static_permittivity_in_r²SCAN_principal_values": [9.7, 9.8, 11.6], "r²SCAN": {"moments_and_shares": "within VASP's atomic spheres", "nearest_atoms_of_the_replaced_atom_Å": {"N": [2.13, 2.13, 2.2, 2.21]}, "by_charge": {"+1": {"nearest_atoms_Å": {"N": [1.75, 1.75, 1.82, 1.82]}, "guest_off_its_site_Å": 0.03, "largest_move_of_a_host_atom_Å": 0.41, "the_cell's_moment_μB": 0, "highest_filled_orbital": {"eV": -0.07, "percent_on_the_guest": 0}, "lowest_empty_orbital": {"eV": 3.77, "percent_on_the_guest": 0}}}}, "HSE06": {"moments_and_shares": "Hirshfeld's and Voronoi's, in our DFT code", "nearest_atoms_of_the_replaced_atom_Å": {"N": [2.12, 2.12, 2.19, 2.21]}, "by_charge": {"+1": {"nearest_atoms_Å": {"N": [1.75, 1.75, 1.82, 1.82]}, "guest_off_its_site_Å": 0.04, "largest_move_of_a_host_atom_Å": 0.41, "the_cell's_moment_μB": 0, "highest_filled_orbital": {"eV": -0.06, "percent_on_the_guest": 0}, "lowest_empty_orbital": {"eV": 4.56, "percent_on_the_guest": 0}}}}, "DD-RSH-CAM": {"moments_and_shares": "Hirshfeld's and Voronoi's, in our DFT code", "nearest_atoms_of_the_replaced_atom_Å": {"N": [2.12, 2.12, 2.19, 2.21]}, "by_charge": {"+1": {"nearest_atoms_Å": {"N": [1.75, 1.75, 1.81, 1.82]}, "guest_off_its_site_Å": 0.03, "largest_move_of_a_host_atom_Å": 0.41, "the_cell's_moment_μB": 0, "highest_filled_orbital": {"eV": -0.06, "percent_on_the_guest": 0}, "lowest_empty_orbital": {"eV": 5.18, "percent_on_the_guest": 0}}}}}, "structure": {"host": {"relaxed_in": "r²SCAN", "relaxed_by": "our DFT code", "cell": {"a": 11.845, "b": 3.271, "c": 5.736, "beta": 118.34}, "sites": [["Y", "2a", 0, 0, 0], ["Al", "2a", 0.2359, 0, 0.8852], ["Al", "2a", 0.4979, 0, 0.4855], ["Al", "2a", 0.7508, 0, 0.414], ["N", "2a", 0.053, 0, 0.6809], ["N", "2a", 0.3036, 0, 0.2896], ["N", "2a", 0.5731, 0, 0.2669], ["N", "2a", 0.7878, 0, 0.784]], "starting_structure": "an ordered model of a disordered alloy, made by putting other elements into a structure from the Materials Project or the Crystallography Open Database and relaxing it with the learned potential PET-OMat"}, "defect_in_r²SCAN": {"supercell_vectors_Å": [[0.0, -9.812, 0.0], [9.133, 0.0, 5.029], [-8.634, -4.906, 5.067]], "the_16_nearest_atoms_from_the_guest_by_charge_Å": {"+1": [["N", 0.14, 1.35, 1.11], ["N", 0.14, -1.35, 1.1], ["N", -1.58, 0.0, -0.9], ["N", 1.27, -0.01, -1.3], ["Al", 3.09, 0.0, -0.48], ["Al", -1.31, 1.57, 2.38], ["Al", -1.31, -1.57, 2.38], ["Al", 1.86, 1.56, 2.02], ["Al", 1.86, -1.57, 2.02], ["Al", -1.25, 0.0, -2.91], ["Al", -2.72, 1.64, -0.52], ["Y", 0.04, 3.22, -0.02], ["Al", -2.72, -1.65, -0.52], ["Y", 0.04, -3.23, -0.01], ["N", 2.91, 0.0, 1.5], ["Al", 1.34, 1.64, -2.54]]}}}, "notes": {"on all the methods": ["Charges from +1 to −1 were calculated, in a supercell of 72 atoms whose images lie 9.8 Å apart. There, at one mean-value k-point, away from Γ, VASP relaxed 19 defect structures with PBEsol, and then, with r²SCAN, the best at each charge that the defect held. A relaxation stops, often at its first step in the second functional, once it is predicted to gain under 4 meV more in the first or 8 meV in the second (16 after its first step), and that gain is counted. One that runs out of steps may have up to 50 meV left. The size correction (after Kumagai and Oba) uses a static permittivity of 9.7 to 11.6 by axis. Of the structures in PBEsol, 4 began from random distortions, at a charge of +1. Where PBEsol left other forms near the best there, the lowest few were relaxed in r²SCAN too. Last, one in PBEsol began from the best structure of a nearby charge. That stage found no clearly lower state that is counted.", "At a charge of +1, it has 4 N at 1.75 to 1.82 Å, where Y had 4 N at 2.12 to 2.21 Å.", "Only the nearest neighbours are listed, so longer bonds may be left out.", "Every value leaves out spin–orbit coupling, which in r²SCAN hardly changes the host's gap.", "The host was relaxed with its symmetry kept. On a coarser k-mesh that both codes took, VASP's gap with the supercell's PAW files differs from our DFT code's in HSE06 by −0.021 eV (−0.6%), and in DD-RSH-CAM by −0.032 eV (−0.8%).", "DD-RSH-CAM's share of exact exchange comes from the electronic permittivity in r²SCAN, and wasn't made self-consistent. Fitted to the screening in the random-phase approximation on r²SCAN's bands, its inverse range is 1.39 Å⁻¹.", "The search can still miss a lower structure. In 91 settled defects of a random sample, twelve further random starting structures at each charge that they held lowered the least energy at some Fermi level by over 0.1 eV in 11, in r²SCAN's first supercell. The median of those falls was 0.4 eV (17% of the gap), and the largest 1.9 eV. Counting unstable charges too, 27 of 424 states fell by over 0.1 eV. This record's values include no such further random structures.", "To scale any error here, 0.1 eV is 2.7% of this crystal's gap in HSE06. The tests and other runs of ours that the methods' notes cite mostly used earlier builds of the programs."], "on r²SCAN": ["Its formation energy is below zero at every Fermi level, so either the crystal takes up this defect in bulk, or a competing phase that would limit it isn't listed.", "Aligned by the mean electrostatic potential, HSE06's valence-band top lies 0.67 eV below r²SCAN's, and its conduction-band bottom 0.05 eV above r²SCAN's, whose gap is 2.99 eV with the supercell's settings. Unless it is said below, a deep level stays put while those edges move, so its depth changes by that edge's shift.", "With r²SCAN, VASP also relaxed the states that are stable or nearly so in a larger supercell, of 144 atoms whose images lie 12.4 Å apart, and corrected them likewise. That changed their energies by −0.10 eV at +1. The results include those changes, while the structures are the first cell's. Any other charge takes the change of the nearest one that was repeated. Counting from the valence-band top, the first cell alone gave (+1/0) shallow, about 0.037 eV from the conduction-band bottom by a hydrogen-like model.", "The level (+1/0) is shallow: no deeper state of its electron was found by a search that began in PBEsol, and a hydrogen-like model with a calculated band mass of 0.29 free-electron masses binds it by roughly 0.037 eV.", "These energies put the crystal 276 meV per atom above its competing phases of other formulas, so it is taken as level with them, which narrows the chemical potentials' range or fixes them.", "With the Fermi level at the valence-band top, the formation energy is 4.80 eV at a charge of −1. By these runs that charge is never stable, and in a larger cell the defect may not keep it.", "N₂ is taken as no richer than at 1000 K and 1 bar, and all else is at 0 K. No growth is in equilibrium with so unstable a crystal. ", "HSE06 often makes so wide a gap too narrow, by a few tenths of an eV or, in the widest, by over 2 eV, so levels may lie further from one edge or both than is given, and one just inside the true gap may be missed. The edges' error also passes into the formation energies of charged states, and of those with a shallow or localised carrier.", "The chemical potentials rest on energies at 0 K in r²SCAN, by our DFT code, of the elements, the host and any competing phases, each relaxed within its symmetry and searched for lower magnetic states in small cells. Those phases were picked from lists of known and predicted crystals by earlier calculations and learned potentials' estimates, so one may have been missed. Unmeasured cells that seem to be only the host with a little of the guest weren't counted.", "The potentials depend on a compound of which our lists have no measured structure. If it isn't really so stable, the defect would usually cost less."], "on HSE06": ["Our DFT code then relaxed the perfect cell and three of the defect's structures in HSE06, on the same lattice. The perfect cell's atoms moved by up to 0.01 Å, which gained 0.02 eV, and the defect's structures were given the same moves beforehand. The valence-band top and the gap of 3.73 eV are HSE06's by our DFT code for the crystal's own cell, whose atoms were relaxed likewise, but on a k-mesh and with its symmetry kept. That widened the gap by 0.02 eV.", "At each structure's end our DFT code searched for a lower electronic state, with the net spin free. The atoms were held in that search, so it can miss a state that is lower only once they have moved. For the states that count it found none more than 0.03 eV lower.", "With r²SCAN, VASP also relaxed the states that are stable or nearly so in a larger supercell, of 144 atoms whose images lie 12.4 Å apart, and corrected them likewise. That changed their energies by −0.10 eV at +1. HSE06 wasn't run in that cell, and its energies at those charges are given the same changes. Any other charge takes the change of the nearest one that was repeated.", "As the Fermi level rises through the gap, the defect's charge goes from +1 to 0. (+1/0) is shallow: no deeper state of its electron was found, and a hydrogen-like model with a calculated band mass of 0.29 free-electron masses binds it by roughly 0.037 eV. No negative state was found to be stable in the gap.", "Counting from the valence-band top, the study from r²SCAN's energies, in HSE06's gap of 3.71 eV on r²SCAN's structure, has (+1/0) shallow, about 0.037 eV from the conduction-band bottom by a hydrogen-like model.", "The defect's own relaxation in HSE06 gained 0.01 eV at +1, 0.21 eV at 0 and 0.01 eV at −1.", "A shallow level's depth isn't the hybrid's own, since the model takes the mass and permittivity that the study in r²SCAN used. HSE06 often makes so wide a gap too narrow, by a few tenths of an eV or, in the widest, by over 2 eV, so levels may lie further from one edge or both than is given, and one just inside the true gap may be missed."], "on DD-RSH-CAM": ["Our DFT code then relaxed the perfect cell and three of the defect's structures in DD-RSH-CAM, on the same lattice. The perfect cell's atoms moved by up to 0.01 Å, which gained 0.03 eV, and the defect's structures were given the same moves beforehand. The valence-band top and the gap of 4.26 eV are DD-RSH-CAM's by our DFT code for the crystal's own cell, whose atoms were relaxed likewise, but on a k-mesh and with its symmetry kept. That widened the gap by 0.04 eV. DD-RSH-CAM's share of exact exchange falls from 100% at short range to 20% at long range, which is the inverse of the crystal's electronic permittivity, and is half way between at 0.3 Å.", "At each structure's end our DFT code searched for a lower electronic state, with the net spin free. The atoms were held in that search, so it can miss a state that is lower only once they have moved. For the states that count it found none more than 0.03 eV lower.", "With r²SCAN, VASP also relaxed the states that are stable or nearly so in a larger supercell, of 144 atoms whose images lie 12.4 Å apart, and corrected them likewise. That changed their energies by −0.10 eV at +1. DD-RSH-CAM wasn't run in that cell, and its energies at those charges are given the same changes. Any other charge takes the change of the nearest one that was repeated.", "As the Fermi level rises through the gap, the defect's charge goes from +1 to 0. (+1/0) is shallow: no deeper state of its electron was found, and a hydrogen-like model with a calculated band mass of 0.29 free-electron masses binds it by roughly 0.037 eV. No negative state was found to be stable in the gap.", "Counting from the valence-band top, the study from r²SCAN's energies, in HSE06's gap of 3.7 eV, has (+1/0) shallow, about 0.037 eV from the conduction-band bottom by a hydrogen-like model.", "The defect's own relaxation in DD-RSH-CAM gained 0.01 eV at +1, 0.18 eV at 0 and 0.03 eV at −1.", "A shallow level's depth isn't the hybrid's own, since the model takes the mass and permittivity that the study in r²SCAN used."]}, "run_times": ["HSE06 single point, with a search for lower states, in our DFT code (72 atoms): 175 s on 8 vCPUs (AMD EPYC).", "HSE06 relaxation, with a search for lower states, in our DFT code, 4 runs (72 atoms): 117 to 810 s each on 8 vCPUs (AMD EPYC, Intel Xeon).", "HSE06 band edges of the host in our DFT code (8 atoms): 15 s on 16 vCPUs (AMD EPYC).", "HSE06 relaxation of the host's own cell in our DFT code (8 atoms): 34 s on 8 vCPUs (AMD EPYC).", "HSE06 band edges of the host in our DFT code (8 atoms): 35 s on 8 vCPUs (Intel Xeon).", "DD-RSH-CAM single point, with a search for lower states, in our DFT code (72 atoms): 261 s on 8 vCPUs (AMD EPYC).", "DD-RSH-CAM relaxation, with a search for lower states, in our DFT code, 4 runs (72 atoms): 179 to 1,375 s each on 8 vCPUs (AMD EPYC, Intel Xeon).", "DD-RSH-CAM band edges of the host in our DFT code (8 atoms): 25 s on 16 vCPUs (AMD EPYC).", "DD-RSH-CAM relaxation of the host's own cell in our DFT code (8 atoms): 42 s on 8 vCPUs (AMD EPYC).", "DD-RSH-CAM band edges of the host in our DFT code (8 atoms): 39 s on 8 vCPUs (AMD EPYC).", "HSE06 single point of a reference in our DFT code, 2 runs (2 atoms): 13 to 66 s each on 8 vCPUs (AMD EPYC, Intel Xeon).", "r²SCAN single point, with a search for lower states, in our DFT code, 2 runs (72 atoms): 29 to 56 s each on 8 vCPUs (AMD EPYC, Intel Xeon).", "r²SCAN single point of a reference in our DFT code, 2 runs (2 atoms): 3 to 10 s each on 8 vCPUs (AMD EPYC, Intel Xeon)."]}